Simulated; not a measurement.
{"formula": "Rb2RuBr4Cl2", "space_group": "C2/m", "property": "refractive index and optical absorption", "method": {"name": "r²SCAN+rVV10 by independent particles, moved to HSE06's gap, without excitons, local fields, phonons or spin–orbit coupling", "program": "dft", "known_error": "We have no test on magnets, and in our tests on 54 other crystals with direct gaps over 1.2 eV, it missed the refractive index measured below the gap by 3% on average."}, "notes": ["The onsets share the error of HSE06's gap. In our one test on a magnet of a 4d or 5d metal HSE06's gap was about 2 eV wider than the measured one, and in 44 magnetic insulators of 3d metals it missed by 0.7 eV on average.", "The remaining notes are on the crystal's structure and ground state.", "Without a U, the gap in r²SCAN+rVV10 of a compound with moments on an open d shell can be several times too narrow.", "r²SCAN+rVV10 can choose the wrong magnetic order, or give one to a crystal that really has none."], "caution": "Some of these results are doubtful; see the notes after them.", "structure": {"cell": {"a": 12.235, "b": 7.247, "c": 6.101, "beta": 100.61}, "sites": [["Rb", "4i", 0.3515, 0, 0.2254], ["Ru", "2a", 0, 0, 0], ["Br", "8j", 0.104, 0.2454, 0.2464], ["Cl", "4i", 0.1363, 0, 0.7876]], "relaxed_in": "r²SCAN+rVV10", "starting_structure": "a calculated one from the Alexandria database"}, "values": {"refractive_index_at_long_wavelengths": 2.07, "electronic_permittivity": 4.28, "refractive_index_at_589_nm": 2.26, "refractive_index_at_589_nm_by_polarisation": {"along b": 2.17, "at 38° from a": 2.22, "at 28° from c": 2.39}, "birefringence_at_long_wavelengths": 0.048, "birefringence_at_589_nm": 0.214, "abbe_number": null, "onset_of_direct_absorption_at_1_per_μm_eV": 2.28, "onset_above_band_gap_eV": 0.55, "onset_of_direct_absorption_at_10_per_μm_eV": 2.76, "direct_absorption_at_589_nm_per_μm": 0.27, "efficiency_of_an_ideal_solar_cell_0.5_μm_thick_by_direct_absorption_percent": 17.8}, "ground_state": {"method": "r²SCAN+rVV10", "program": "dft", "energy_above_hull_meV_per_atom": 33, "magnetic_order": "antiferromagnetic"}, "notes_on_the_results": {"notes": ["Every transition is moved up by 1.29 eV, which makes the least direct gap 1.77 eV, as in HSE06. The band gap in HSE06 is 1.73 eV, and without phonons nothing is absorbed between the two.", "The transition across r²SCAN+rVV10's least direct gap is forbidden or nearly so: its Kane energy 2|p|²/m is under 0.01 eV. No transition at that point up to 3.0 eV higher has a mean Kane energy of 1 eV.", "Direct absorption that is under 1 per μm, but can still matter in a thick piece, begins at the least direct gap of 1.77 eV.", "Some polarisation reaches 1 per μm at 1.77 eV, and each has done so by 2.30 eV. But they don't all reach it at once until 2.61 eV.", "Up to 9 eV, the mean ε₂, smoothed by 0.1 eV, has peaks of 3.8 at 2.9 eV, 3.7 at 5.0 eV, 2.9 at 6.4 eV and 3.3 at 6.9 eV.", "Light of 589 nm lies above the direct gap, so the index there is the real part of a complex one, which we haven't tested and which can change fast with the wavelength. The mean index rises by 0.2465 from 656 to 486 nm, for an Abbe number of 5.1, which doesn't count, since the crystal absorbs at or near those wavelengths.", "Sunlight (AM1.5G) offers 21.6 mA/cm² above the band gap of 1.73 eV, of which a film 500 nm thick on a mirror, with no reflection at its front, absorbs 13.6. With only the radiative loss of a perfect absorber with that gap, a film's efficiency would be 17.8%. That is as uncertain as the absorption near the edge.", "The shift exceeds the gap that it corrects, so the strength of the absorption near the edge is uncertain. Where that absorption is strong, the index is uncertain too, even at long wavelengths. In a magnet one shift for all transitions is crude, and those within an ion's own shell, which colour many such crystals, are missing.", "The remaining notes are on the crystal's structure and ground state.", "The ground state leaves out spin–orbit coupling, which is strong on Ru, and can change or remove the moments, and with them the order and any gap."]}, "run_times": {"this_property": ["HSE06 single point with band energies (18 atoms, 18 k-points, bands at 8 k-points, spin-polarised): 66 s on 16 vCPUs (Intel Xeon).", "r²SCAN+rVV10 single point with independent-particle optics (18 atoms, 72 k-points, 36-point k-mesh for the optics, 180 bands, k·p interpolation between the k-points, spin-polarised): 74 s on 16 vCPUs (Intel Xeon).", "r²SCAN+rVV10 single point with independent-particle optics (18 atoms, 72 k-points, 1 k-point for the optics, 34 empty bands, spin-polarised): 25 s on 16 vCPUs (AMD EPYC).", "Together these used 44 vCPU-minutes."]}}